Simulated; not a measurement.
{"formula": "Sr2Rh3PtSb4", "space_group": "P-4m2", "property": "optical response and colour of a metal", "method": {"name": "r²SCAN", "program": "dft", "known_error": "In our tests on 21 metals, its reflectance near 633 nm missed the measured one by 4 percentage points in the median, but by 19 to 28 in copper, TiN and AuAl₂, and in an earlier test by 38 in VN."}, "notes": ["The spectrum is that of independent particles, without local fields or spin–orbit coupling. The free electrons' damping isn't calculated, but taken as 0.1 eV. The transitions between bands are smeared by 0.1 eV, and their lifetimes, which would smooth peaks and dips, are left out.", "A reflectance is a flat surface's at normal incidence, and the colour is that of its mirror reflection in daylight. They and ε are means over polarisations. The film is free-standing and has that mean ε, and the sunlight is AM1.5G. The sphere is far smaller than the wavelength, and a value for a range is a mean over photon energy.", "The lowest plasmon is taken as the first energy at which ε₁ rises through zero with an ε₂ under 2, or under 5 if that zero is sharp. The strongest peak of energy loss can lie far higher. Over 8 eV ε₁ often grazes zero, so the plasmon can be many eV wide, and another zero could have counted. Its energy hasn't been tested against measurement."], "values": {"unscreened_plasma_energy_of_free_electrons_eV": 4.26, "least_unscreened_plasma_energy_over_polarisations_eV": 2.7, "polarisation_of_plasmon_and_onset": "across c", "lowest_plasmon_eV": 14.37, "interband_onset_eV": null, "reflectance_percent": {"450 nm": 35, "550 nm": 46, "633 nm": 49, "650 nm": 51}, "permittivity_at_633_nm": {"ε1": -3.1, "ε2": 8.9}, "interband_ε2": {"0.5 eV": 52, "0.75 eV": 41, "1 eV": 31, "1.25 eV": 24, "1.5 eV": 14, "2 eV": 8.8, "3 eV": 6.4, "5 eV": 7.1}, "plasmonic_quality_−ε1/ε2_at_633_nm": 0.35, "colour_CIELAB": {"L*": 73, "a*": 0, "b*": 11, "C*": 11}, "sunlight_absorbed_by_an_opaque_piece_percent": 42, "daylight_through_a_10_nm_film_percent": 45, "width_of_hyperbolic_range_eV": 0.0, "absorption_of_a_small_sphere_in_water_um2_per_um3": {"400 to 700 nm": 29, "700 to 1350 nm": 7.3}, "mean_interband_ε2_from_800_to_2500_nm": 32}, "structure": {"cell": {"a": 4.642, "c": 10.398}, "sites": [["Sr", "2g", 0, 0.5, 0.248], ["Rh", "1a", 0, 0, 0], ["Rh", "2g", 0, 0.5, 0.6197], ["Pt", "1b", 0.5, 0.5, 0], ["Sb", "1c", 0.5, 0.5, 0.5], ["Sb", "1d", 0, 0, 0.5], ["Sb", "2g", 0, 0.5, 0.8718]], "relaxed_in": "r²SCAN", "starting_structure": "a calculated one from the Alexandria database"}, "ground_state": {"method": "r²SCAN", "program": "dft", "energy_above_hull_meV_per_atom": 32, "magnetic_order": "none"}, "notes_on_the_results": {"notes": ["The free electrons' plasma energy is 4.26 eV (4.9 across c and 2.7 along c). The plasmon is given for light polarised across c, where the crystal conducts best. That polarisation's ε₁ first rises through zero at 2.46 eV, but with an ε₂ of 8.0 that is too damped to count as a plasmon. The lowest zero that is sharp, or has little loss, is the plasmon at 14.37 eV.", "Up to 8 eV, the mean ε₂ of the transitions between bands has a local peak of 8.7 at 5.4 eV. For light polarised across c, the ε₂ of the transitions between bands is already over 1 at 0.3 eV, the lowest energy that is looked at, so no onset is given. A clear window, in which it stays under 1 just above the plasmon, is looked for only where the plasmon lies under 5 eV.", "At 633 nm, by axis, ε is −1.2 + 9.0i across c and −6.9 + 8.8i along c. Depending on the polarisation, it reflects 43% across c and 61% along c, a contrast of 18 points.", "Between 0.5 and 5 eV, a small sphere of it in water absorbs with its most prominent peak at 2.68 eV, where its cross-section for each volume is 35 μm² per μm³ and ε is −1.5 + 5.4i for the polarisation that absorbs most. By 5 eV that cross-section has risen further, to 42. The sphere's plasmon needs ε₁ near −3.5 and a small ε₂.", "From 5.79 eV to 7.65 eV, ε₁ is negative for one polarisation and positive for another, and that is the widest of several such stretches. But to count as hyperbolic it has to be larger in size than ε₂ in both, and no such range is 0.05 eV wide. Within that stretch it comes nearest at 6.30 eV, where ε is −1.4 + 6.6i across c and 1.0 + 4.8i along c."]}, "run_times": {"this_property": ["r²SCAN single point with independent-particle optics (10 atoms, 294 k-points, 147-point k-mesh for the optics, 172 bands, k·p interpolation between the k-points): 1.8 min on 4 vCPUs (AMD EPYC)."]}}